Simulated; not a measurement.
{"step": "Al(N(CH3)2)2(dmap)* → Al(N(CH3)2)(dmap)* + N(CH3)2*", "abbreviations": {"dmap": "1-dimethylamino-2-propoxide, C5H12NO"}, "face": "NiAl(100)", "about": "Part of a network of reactions for the thermal atomic layer deposition of NiAl on itself. The slab was cut from the crystal at rev-vdW-DF2's lattice (a = 2.881 Å), and is 8.6 Å thick, with its lowest 57% of atoms held and Al outermost. In rev-vdW-DF2 its surface energy is 26% above that of the lowest face that was tried, (110), at chemical potentials midway between those of the film's equilibria with its two neighbouring solids. In rev-vdW-DF2's tests of this slab with Cl, CO and an adatom, a finer k-mesh than the energies' moved an energy of adsorption by up to 0.02 eV (1.4%), a wider cell (where the site was the same) by 0.007 eV (0.4%), and more held layers by 0.03 eV (1.9%), where the percentages are of those energies' mean size.", "method": "Plane-wave PAW DFT in our DFT code. rev-vdW-DF2 made the structures and vibrations, from starts that learned potentials proposed, and r²SCAN+rVV10, optB88-vdW and RPBE are single points on those structures. optB88-vdW is close kin to rev-vdW-DF2, so their agreement shows little, and RPBE has no dispersion, so it binds large fragments too weakly. A star marks what is adsorbed. Each fragment is alone in its cell on a clean face, where a film that grows is crowded and rough. Energies are electronic, with no zero-point energy unless they say so. The slab is Al72Ni54, with its lowest 72 atoms held, in a cell of 1.49 nm² by 27.5 Å, with a dipole correction. Its k-mesh is 2×2 shifted for structures and 3×3 shifted for energies, which are extrapolated from a Gaussian smearing of 0.2 eV. Each energy had a search for lower electronic states. rev-vdW-DF2's also tested for a magnet, and the other methods have spin only where it found one. Wavenumbers are with the slab held still, so by the reduced mass the stretch of a bond to one of its atoms is too low, by up to about half where that atom is much the lighter. Reactants and products are each at their lowest found, and apart, from runs that aren't among those timed here. Free molecules and solids were relaxed in rev-vdW-DF2 too, in cells and meshes of their own, and each method has one cutoff for them and the slab. Atoms count as bonded within 1.22 times the sum of their covalent radii plus 0.1 Å, and hollows of different stacking aren't told apart.", "search": "The learned potential PET-MAD began 18 scans and 40 guesses with the bonds half made, and refined the lowest, which it also tried at 24 other places. Another learned potential climbed from 32 copies of the lowest tops. DFT tried 4 of the lowest paths, and a lower one may exist. Moves between sites and conformers are taken to be faster than the step. One calculator jumped between all these structures, which is the likely cause of any warning on its trajectory's energy.", "known_errors": ["Against 15 barriers of small molecules on Ru, Rh, Ir and NiAl, derived from measurements (three are those of functionals that match molecular beams, one of them RPBE), the mean absolute error was 0.41 eV (46% of the mean size) in rev-vdW-DF2, 0.50 (55%) in r²SCAN+rVV10, 0.35 (39%) in optB88-vdW and 0.16 (18%) in RPBE. On average rev-vdW-DF2 put the 7 from the gas 0.56 eV (77%) too low, the 5 splittings on the surface 0.29 eV (31%) too low and the 3 recombinations 0.28 eV (22%) too high. In rev-vdW-DF2, 29 differences between them of over 0.2 eV (0.87 on average) were 58% off, and 86% had the right sign. So rev-vdW-DF2 missed our pass mark (0.2 eV and 25%, with differences under 50% off and 85% right in sign). RPBE met it. Trends between faces are barely tested. No measured case had a halogen, a precursor or a large ligand, or was on Mo or a silicide.", "In all 26 whole reactions that were checked against tabulated enthalpies (of metal halides, carbonyls and RuO₄), all four methods put the way from the gaseous precursor to the film too far uphill, by a mean 1.6 to 1.9 eV a molecule (47% to 57% of the mean size). Their spread doesn't show this error, and how it's shared among the steps is unknown.", "A random 162 steps were searched again on PET-MAD alone, about three times as hard and from another seed. In rev-vdW-DF2 its top was over 0.1 eV lower (about 14% of a typical barrier) in 24, and that much higher in 11. Only 10 of the lower ones were converged saddles that lead to the products, and those were at most 0.5 eV lower.", "As a test of the program alone, VASP made r²SCAN+rVV10 single points on the same structures for 1099 steps of smaller fragments without spin. Its barriers differed from our DFT code's by a mean 0.004 eV (0.6% of their mean size), and by at most 0.03."], "outcome": "The top is a saddle that was converged on DFT's forces, with a negative curvature along its mode. DFT relaxations from its two sides gave the structures before and after it. Those could stop at 0.05 eV/Å, so either may be a shelf and no true minimum.", "top_above_the_reactants_eV": {"rev-vdW-DF2": 0.59, "r²SCAN+rVV10": 0.69, "optB88-vdW": 0.61, "RPBE": 0.69, "range": "0.10 eV, 16% of their mean size (0.10 eV without RPBE)"}, "top_above_the_free_molecule_eV": {"rev-vdW-DF2": -2.73, "r²SCAN+rVV10": -2.86, "optB88-vdW": -2.87, "RPBE": -0.51, "range": "2.36 eV, 105% of their mean size (0.14 eV without RPBE)", "signs": "agree"}, "reaction_energy_eV": {"rev-vdW-DF2": -0.51, "r²SCAN+rVV10": -0.54, "optB88-vdW": -0.4, "RPBE": -0.56, "range": "0.16 eV, 32% of their mean size (0.14 eV without RPBE)", "signs": "agree"}, "rates": {"about": "By transition-state theory, at kT/h over the highest in free energy of the top and the two sides, with no tunnelling, diffusion or count of equivalent paths. Where two fragments meet, a constant is per site, and is to be multiplied by both coverages. The adsorbate's atoms vibrate harmonically on a rigid slab, with imaginary modes and those under 50 cm⁻¹ raised to that, which understates the entropy of what is loosely bound.", "°C": [200, 300, 400], "forward": {"rev-vdW-DF2_zero_point_change_to_the_top_eV": 0.01, "rev-vdW-DF2_prefactor_over_the_top_at_300_°C_per_s": "1.6e+12", "log10_rate_constant_per_s": {"rev-vdW-DF2": [5.9, 7.0, 7.8], "r²SCAN+rVV10": [4.8, 6.1, 7.0], "optB88-vdW": [5.7, 6.8, 7.6], "RPBE": [4.8, 6.1, 7.0], "range": [1.1, 0.9, 0.8], "range_without_RPBE": [1.1, 0.9, 0.8]}}, "backward": {"rev-vdW-DF2_zero_point_change_to_the_top_eV": -0.02, "rev-vdW-DF2_prefactor_over_the_top_at_300_°C_per_s": "3.7e+12", "log10_rate_constant_per_s": {"rev-vdW-DF2": [1.0, 3.1, 4.5], "r²SCAN+rVV10": [-0.3, 1.9, 3.5], "optB88-vdW": [2.0, 3.8, 5.1], "RPBE": [-0.6, 1.7, 3.3], "range": [2.6, 2.1, 1.8], "range_without_RPBE": [2.3, 1.9, 1.6]}}, "from_the_gas": {"about": "Of an ideal gas that is trapped at every collision, and then either leaves or takes this step, on 15 sites a nm².", "collisions_per_site_and_s_at_10_Pa": [5500.0, 5000.0, 4600.0], "log10_chance_per_collision": {"rev-vdW-DF2": [0.0, 0.0, 0.0], "r²SCAN+rVV10": [0.0, 0.0, 0.0], "optB88-vdW": [0.0, 0.0, 0.0], "RPBE": [-3.8, -4.6, -5.1], "range": [3.8, 4.6, 5.1], "range_without_RPBE": [0.0, 0.0, 0.0]}}}, "in_rev-vdW-DF2": {"apart": {"Al(N(CH3)2)2(dmap)*": "Al to 3 Al; O to 1 Al; N to 1 Al (×2)", "Al(N(CH3)2)(dmap)*": "Al to 4 Al; O to 1 Al; N to 1 Al", "N(CH3)2*": "N to 2 Al"}, "along_the_path": {"before": {"eV_against_the_top_on_the_structures_mesh": -0.2, "parting_Al1–N34_Å": 2.03, "bonded": "Al to 3 Al; O to 1 Al; N to 1 Al (×2)"}, "top": {"eV_against_the_top_on_the_structures_mesh": 0.0, "parting_Al1–N34_Å": 2.47, "bonded": "Al to 2 Al; O to 1 Al; N to 1 Al (×2)"}, "after": {"eV_against_the_top_on_the_structures_mesh": -0.54, "parting_Al1–N34_Å": 3.96, "bonded": "Al to 3 Al; O to 1 Al; N to 1 Al (×2)"}}, "at_the_top": {"bonds_to_the_slab_Å": {"Al1–Al(s)": [2.43, 3.01], "O8–Al(s)": [1.87], "N25–Al(s)": [2.12], "N34–Al(s)": [2.03]}, "own_bonds_Å": {"C2–C6": 1.52, "Al1–O8": 2.37, "C6–O8": 1.42, "C6–C9": 1.52, "Al1–N12": 2.11, "C9–N12": 1.5, "N12–C13": 1.49, "N12–C17": 1.48, "Al1–N25": 1.99, "C21–N25": 1.48, "N25–C26": 1.48, "Al1–N34": 2.47, "C30–N34": 1.47, "N34–C35": 1.48}, "bader_charge_e": -1.67, "bader_charges_e": {"Al1": 1.14, "C2": 0.01, "C6": 0.52, "O8": -1.37, "C9": 0.28, "N12": -1.12, "C13": 0.26, "C17": 0.29, "C21": 0.28, "N25": -1.47, "C26": 0.29, "C30": 0.28, "N34": -1.36, "C35": 0.29}, "work_function_eV": {"clean": 4.24, "with_it": 2.45}, "largest_move_of_a_slab_atom_Å": 0.23, "wavenumbers_cm-1": "155i 55 68 80 83 104 128 140 153 159 176 180 189 195 204 218 228 232 236 243 251 262 273 285 310 333 335 356 367 403 411 422 436 441 475 492 508 520 566 810 859 874 886 899 923 966 996 1005 1009 1054 1068 1069 1075 1078 1082 1083 1113 1124 1132 1162 1166 1179 1189 1213 1266 1297 1320 1346 1356 1371 1376 1391 1396 1399 1405 1410 1417 1418 1421 1423 1424 1429 1434 1437 1438 1446 1449 1456 1460 1464 2842 2844 2857 2866 2879 2881 2898 2911 2918 2923 2928 2932 2937 2946 2974 2974 2991 2991 3001 3011 3016 3017 3052 3093", "structure_Å": "Al1 0.00 0.00 2.16; C2 -2.96 -3.18 3.36; H3 -3.24 -3.90 2.58; H4 -3.70 -2.36 3.36; H5 -3.00 -3.70 4.33; C6 -1.55 -2.64 3.10; H7 -0.86 -3.50 3.03; O8 -1.46 -1.85 1.92; C9 -1.15 -1.73 4.26; H10 -1.03 -2.32 5.19; H11 -1.93 -0.99 4.43; N12 0.13 -1.00 4.00; C13 1.23 -2.01 3.94; H14 1.18 -2.57 3.00; H15 2.20 -1.51 4.00; H16 1.13 -2.71 4.79; C17 0.37 -0.06 5.13; H18 1.28 0.51 4.94; H19 -0.48 0.63 5.21; H20 0.47 -0.62 6.08; C21 -2.76 0.90 2.81; H22 -3.03 -0.10 2.46; H23 -3.57 1.61 2.53; H24 -2.70 0.89 3.92; N25 -1.47 1.34 2.23; C26 -1.16 2.64 2.87; H27 -0.97 2.52 3.95; H28 -0.29 3.11 2.40; H29 -2.01 3.34 2.74; C30 3.11 0.49 2.74; H31 3.05 0.42 3.84; H32 3.04 -0.52 2.31; H33 4.12 0.89 2.51; N34 2.06 1.37 2.20; C35 2.20 2.65 2.92; H36 1.90 2.55 3.98; H37 3.26 3.00 2.91; H38 1.61 3.45 2.45; Al(s) -1.60 1.53 0.12; Al(s) 0.48 -0.52 -0.17; Al(s) -1.60 -2.39 0.14; Al(s) 2.31 1.56 0.19"}}, "notes": ["Whatever has over nine atoms other than H is in a wider cell than the rest. Each energy is taken against its own cell's clean slab.", "No barrier was sought between the gas and its adsorbed state."], "run_times": ["a search for a fragment's poses with the learned potential PET-MAD (164 atoms): 1,570 s on 16 vCPUs (AMD EPYC).", "a search for a step's saddles with the learned potential PET-MAD (164 atoms): 2,552 s on 16 vCPUs (AMD EPYC).", "rev-vdW-DF2 search for a saddle and its ends in our DFT code, with the learned potential PET-MAD choosing the steps, 2 runs (164 atoms): 621 to 1,526 s each on 16 vCPUs (AMD EPYC).", "rev-vdW-DF2 relaxation of a slab in our DFT code (126 atoms): 69 s on 16 vCPUs (Intel Xeon).", "rev-vdW-DF2 single point on a slab in our DFT code, with a search for lower electronic states, 3 runs (126 to 164 atoms): 41 to 721 s each on 16 vCPUs (AMD EPYC).", "r²SCAN+rVV10 single point on a slab in our DFT code, with a search for lower electronic states, 2 runs (126 to 164 atoms): 311 to 494 s each on 16 vCPUs (Intel Xeon).", "optB88-vdW single point on a slab in our DFT code, with a search for lower electronic states, 2 runs (126 to 164 atoms): 169 to 259 s each on 16 vCPUs (Intel Xeon).", "RPBE single point on a slab in our DFT code, with a search for lower electronic states, 2 runs (126 to 164 atoms): 111 to 196 s each on 16 vCPUs (Intel Xeon).", "searches for saddles and their ends with a learned potential, and not DFT (164 atoms): 27 s on one shared H100.", "rev-vdW-DF2 force constants of an adsorbate by finite differences in our DFT code, 7 runs (164 atoms): 1,329 to 5,334 s each on 16 vCPUs (Intel Xeon)."]}